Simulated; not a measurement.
{"step": "HCHO* → CH2* + O*", "face": "Ni(111)", "about": "Part of a network of reactions for the thermal atomic layer deposition of Ni on itself. The slab was cut from the crystal at rev-vdW-DF2's lattice (a = 3.497 Å), and is 6.1 Å thick, with its lowest 50% of atoms held. It's a magnet in rev-vdW-DF2, with up to 0.7 μB on an atom, and the learned potentials that proposed its structures take no spin. In rev-vdW-DF2's tests of this slab with Cl, CO and an adatom, a finer k-mesh than the energies' moved an energy of adsorption by up to 0.01 eV (0.8%), a wider cell (where the site was the same) by 0.007 eV (0.4%), and more held layers by 0.01 eV (0.6%), where the percentages are of those energies' mean size. r²SCAN+rVV10 makes the clean slab a stronger magnet than rev-vdW-DF2 does (0.81 μB an atom against 0.65), and can stand apart on it: counted from CH₄ and H₂, it puts a C atom 0.48 eV higher, against at most 0.13 on the pure metals without spin.", "method": "Plane-wave PAW DFT in our DFT code. rev-vdW-DF2 made the structures and vibrations, from starts that learned potentials proposed, and r²SCAN+rVV10, optB88-vdW and RPBE are single points on those structures. optB88-vdW is close kin to rev-vdW-DF2, so their agreement shows little, and RPBE has no dispersion, so it binds large fragments too weakly. A star marks what is adsorbed. Each fragment is alone in its cell on a clean face, where a film that grows is crowded and rough. Energies are electronic, with no zero-point energy unless they say so. The slab is Ni64, with its lowest 32 atoms held, in a cell of 0.85 nm² by 22.5 Å, with a dipole correction. Its k-mesh is 2×2 shifted for structures and 3×3 shifted for energies, which are extrapolated from a Gaussian smearing of 0.2 eV. Each energy had a search for lower electronic states. rev-vdW-DF2's also tested for a magnet, and the other methods have spin only where it found one. Wavenumbers are with the slab held still, so by the reduced mass the stretch of a bond to one of its atoms is too low, by up to about half where that atom is much the lighter. Reactants and products are each at their lowest found, and apart, from runs that aren't among those timed here. Free molecules and solids were relaxed in rev-vdW-DF2 too, in cells and meshes of their own, and each method has one cutoff for them and the slab. Atoms count as bonded within 1.22 times the sum of their covalent radii plus 0.1 Å, and hollows of different stacking aren't told apart.", "search": "The learned potential PET-MAD began 18 scans and 40 guesses with the bonds half made, and refined the lowest, which it also tried at 24 other places. Another learned potential climbed from 32 copies of the lowest tops. DFT tried 3 of the lowest paths, and a lower one may exist. Moves between sites and conformers are taken to be faster than the step. One calculator jumped between all these structures, which is the likely cause of any warning on its trajectory's energy.", "known_errors": ["Against 15 barriers of small molecules on Ru, Rh, Ir and NiAl, derived from measurements (three are those of functionals that match molecular beams, one of them RPBE), the mean absolute error was 0.41 eV (46% of the mean size) in rev-vdW-DF2, 0.50 (55%) in r²SCAN+rVV10, 0.35 (39%) in optB88-vdW and 0.16 (18%) in RPBE. On average rev-vdW-DF2 put the 7 from the gas 0.56 eV (77%) too low, the 5 splittings on the surface 0.29 eV (31%) too low and the 3 recombinations 0.28 eV (22%) too high. In rev-vdW-DF2, 29 differences between them of over 0.2 eV (0.87 on average) were 58% off, and 86% had the right sign. So rev-vdW-DF2 missed our pass mark (0.2 eV and 25%, with differences under 50% off and 85% right in sign). RPBE met it. Trends between faces are barely tested. No measured case had a halogen, a precursor or a large ligand, or was on Mo or a silicide.", "A random 162 steps were searched again on PET-MAD alone, about three times as hard and from another seed. In rev-vdW-DF2 its top was over 0.1 eV lower (about 14% of a typical barrier) in 24, and that much higher in 11. Only 10 of the lower ones were converged saddles that lead to the products, and those were at most 0.5 eV lower.", "As a test of the program alone, VASP made r²SCAN+rVV10 single points on the same structures for 1099 steps of smaller fragments without spin. Its barriers differed from our DFT code's by a mean 0.004 eV (0.6% of their mean size), and by at most 0.03."], "outcome": "The top is a saddle that was converged on DFT's forces, with a negative curvature along its mode. DFT relaxations from its two sides gave the structures before and after it. Those could stop at 0.05 eV/Å, so either may be a shelf and no true minimum.", "top_above_the_reactants_eV": {"rev-vdW-DF2": 0.82, "r²SCAN+rVV10": 0.79, "optB88-vdW": 0.89, "RPBE": 0.95, "range": "0.16 eV, 19% of their mean size (0.10 eV without RPBE)"}, "top_above_the_free_molecule_eV": {"rev-vdW-DF2": -0.2, "r²SCAN+rVV10": -0.52, "optB88-vdW": -0.13, "RPBE": 0.72, "range": "1.24 eV, 316% of their mean size (0.39 eV without RPBE)", "signs": "differ, but only by RPBE's"}, "reaction_energy_eV": {"rev-vdW-DF2": -0.54, "r²SCAN+rVV10": -0.55, "optB88-vdW": -0.46, "RPBE": -0.39, "range": "0.16 eV, 33% of their mean size (0.09 eV without RPBE)", "signs": "agree"}, "rates": {"about": "By transition-state theory, at kT/h over the highest in free energy of the top and the two sides, with no tunnelling, diffusion or count of equivalent paths. Where two fragments meet, a constant is per site, and is to be multiplied by both coverages. The adsorbate's atoms vibrate harmonically on a rigid slab, with imaginary modes and those under 50 cm⁻¹ raised to that, which understates the entropy of what is loosely bound.", "°C": [200, 300, 400], "forward": {"rev-vdW-DF2_zero_point_change_to_the_top_eV": -0.09, "rev-vdW-DF2_prefactor_over_the_top_at_300_°C_per_s": "5.6e+12", "log10_rate_constant_per_s": {"rev-vdW-DF2": [5.0, 6.4, 7.4], "r²SCAN+rVV10": [5.3, 6.6, 7.6], "optB88-vdW": [4.2, 5.7, 6.8], "RPBE": [3.6, 5.2, 6.4], "range": [1.7, 1.4, 1.2], "range_without_RPBE": [1.1, 0.9, 0.8]}}, "backward": {"rev-vdW-DF2_zero_point_change_to_the_top_eV": 0.01, "rev-vdW-DF2_prefactor_over_the_top_at_300_°C_per_s": "1.1e+13", "log10_rate_constant_per_s": {"rev-vdW-DF2": [-1.5, 1.1, 2.9], "r²SCAN+rVV10": [-1.3, 1.2, 3.0], "optB88-vdW": [-1.4, 1.1, 2.9], "RPBE": [-1.4, 1.1, 2.9], "range": [0.2, 0.1, 0.1], "range_without_RPBE": [0.2, 0.1, 0.1]}}, "from_the_gas": {"about": "Of an ideal gas that is trapped at every collision, and then either leaves or takes this step, on 15 sites a nm².", "collisions_per_site_and_s_at_10_Pa": [15000.0, 13000.0, 12000.0], "log10_chance_per_collision": {"rev-vdW-DF2": [-2.1, -2.4, -2.5], "r²SCAN+rVV10": [0.0, -0.1, -0.4], "optB88-vdW": [-2.8, -3.0, -3.1], "RPBE": [-11.8, -10.4, -9.4], "range": [11.8, 10.3, 9.0], "range_without_RPBE": [2.8, 2.9, 2.7]}}}, "in_rev-vdW-DF2": {"apart": {"HCHO*": "C to 1 Ni; O to 2 Ni", "CH2*": "C to 3 Ni; H to 1 Ni", "O*": "O to 3 Ni"}, "along_the_path": {"before": {"eV_against_the_top_on_the_structures_mesh": -0.65, "parting_C1–O4_Å": 1.35, "bonded": "C to 2 Ni; H to 1 Ni; O to 2 Ni"}, "top": {"eV_against_the_top_on_the_structures_mesh": 0.0, "parting_C1–O4_Å": 1.8, "bonded": "C to 3 Ni; O to 3 Ni"}, "after": {"eV_against_the_top_on_the_structures_mesh": -1.18, "parting_C1–O4_Å": 2.81, "bonded": "C to 3 Ni; H to 1 Ni; O to 3 Ni"}}, "at_the_top": {"bonds_to_the_slab_Å": {"C1–Ni(s)": [1.93, 2.0, 2.28], "O4–Ni(s)": [1.89, 1.9, 2.14]}, "own_bonds_Å": {"C1–H2": 1.13, "C1–H3": 1.1}, "bader_charge_e": -0.86, "bader_charges_e": {"C1": -0.21, "H2": 0.06, "H3": 0.1, "O4": -0.81}, "work_function_eV": {"clean": 5.33, "with_it": 5.04}, "d_band_centre_of_the_bonded_atoms_when_clean_eV": -1.46, "moment_of_the_cell_μB": {"clean": 41.45, "with_it": 40.88}, "largest_move_of_a_slab_atom_Å": 0.09, "wavenumbers_cm-1": "526i 153 271 333 443 466 552 778 930 1328 2613 3018", "structure_Å": "C1 0.00 0.00 1.47; H2 0.08 -1.07 1.84; H3 0.20 0.67 2.32; O4 -1.80 0.01 1.34; Ni(s) 0.42 -1.34 0.04; Ni(s) -0.83 0.91 -0.02; Ni(s) 1.61 0.83 0.09; Ni(s) -2.11 -1.35 0.05; Ni(s) -3.33 0.85 0.09"}}, "notes": ["No barrier was sought between the gas and its adsorbed state."], "run_times": ["a search for a fragment's poses with the learned potential PET-MAD (68 atoms): 89 s on 16 vCPUs (Intel Xeon).", "a search for a step's saddles with the learned potential PET-MAD (68 atoms): 745 s on 16 vCPUs (Intel Xeon).", "rev-vdW-DF2 search for a saddle and its ends in our DFT code, with the learned potential PET-MAD choosing the steps (68 atoms): 1,254 s on 16 vCPUs (Intel Xeon).", "rev-vdW-DF2 relaxation of a slab in our DFT code (64 atoms): 78 s on 16 vCPUs (AMD EPYC).", "rev-vdW-DF2 single point on a slab in our DFT code, with a search for lower electronic states, 3 runs (64 to 68 atoms): 145 to 449 s each on 16 vCPUs (AMD EPYC, Intel Xeon).", "r²SCAN+rVV10 single point on a slab in our DFT code, with a search for lower electronic states, 2 runs (64 to 68 atoms): 550 to 820 s each on 16 vCPUs (Intel Xeon).", "optB88-vdW single point on a slab in our DFT code, with a search for lower electronic states, 2 runs (64 to 68 atoms): 136 to 158 s each on 16 vCPUs (AMD EPYC).", "RPBE single point on a slab in our DFT code, with a search for lower electronic states, 2 runs (64 to 68 atoms): 145 to 316 s each on 16 vCPUs (AMD EPYC, Intel Xeon).", "searches for saddles and their ends with a learned potential, and not DFT (68 atoms): 14 s on one shared H100.", "rev-vdW-DF2 force constants of an adsorbate by finite differences in our DFT code (68 atoms): 567 s on 16 vCPUs (AMD EPYC)."]}